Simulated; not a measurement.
{"formula": "MgFeNpO6", "space_group": "P-31c", "property": "Mössbauer parameters", "of": {"nucleus": "57Fe"}, "method": {"name": "r²SCAN", "program": "dft"}, "notes": ["The parameters are for atoms at rest. Velocities are for the γ ray of 14.41 keV. They are calculated without the U, on the structure and in the magnetic order that r²SCAN+U gave. The splitting has the sign of eQVzz, for the excited level's tabulated quadrupole moment Q of +160 mb (Stone, IAEA, INDC(NDS)-0833, 2021).", "The isomer shift is against α-iron, at room temperature, from the density at the nucleus by a straight line that is fitted to the measured shifts of 37 sites. It puts iron(III) oxides about 0.1 mm/s too high, and high-spin iron(II) salts as much too low. A negative field opposes the moment. The field isn't given as a value for a crystal with a gap, or with O, S, F, Cl or Br, since in high-spin iron(III) salts the functional gives only about 55% of the measured one, and in high-spin iron(II) salts the orbital and dipolar parts, which are left out, can cancel most of it.", "Spin–orbit coupling is left out, which can move the gradients at and beside Np. In our tests it moved some heavy elements' by next to nothing, and Bi's in Bi₂Se₃ by over half.", "The gradients are those of the magnetic state, whose order, uneven filling of the orbitals or slight distortion can give a site a gradient or an asymmetry that the structure's symmetry forbids.", "Where the asymmetry is near 1, the signs and Vzz's axis say little.", "The remaining notes are on the crystal's structure and ground state.", "In our tests on oxides, the gap in r²SCAN with a U missed measured ones by 0.5 eV on average, and was about as often too wide as too narrow.", "With spin–orbit coupling a gap in r²SCAN+U is usually too narrow, so it needn't be nearer the real one than the gap without.", "r²SCAN+U can choose the wrong magnetic order, or give one to a crystal that really has none."], "caution": "The crystal's structure or ground state is in some doubt; see the notes after the results.", "structure": {"cell": {"a": 5.204, "c": 8.788}, "sites": [["Mg", "2c", "1/3", "2/3", 0.25], ["Fe", "2b", 0, 0, 0], ["Np", "2d", "2/3", "1/3", 0.25], ["O", "12i", 0.0092, 0.3352, 0.6283]], "relaxed_in": "r²SCAN+U (U = 2.5 eV on Fe and 1 eV on Np)", "starting_structure": "a calculated one from the Alexandria database"}, "values": {"sites": {"Fe": {"isomer_shift_mm_per_s": 0.55, "quadrupole_splitting_mm_per_s": -0.01, "Vzz_1e21_V_per_m2": -0.057, "asymmetry": 0.85, "Vzz_axis": "at 36° to its shortest bond (to O)", "contact_hyperfine_field_T": null, "spin_moment_in_atomic_sphere_μB": 3.93}}}, "ground_state": {"method": "r²SCAN+U", "program": "dft", "energy_above_hull_meV_per_atom": 176, "magnetic_order": "antiferromagnetic"}, "notes_on_the_results": {"notes": ["At Fe the calculation gives a contact hyperfine field of −26.8 T.", "By Löwdin's projections, Fe's d orbitals hold 5.78 electrons, and dxy + dx²−y² − (dxz + dyz)/2 − dz² is −0.03, with z along the axis of Vzz. These counts move charge from anions to cations, so they compare only between sites with like neighbours, and to about 0.03 electron. A positive imbalance makes Vzz more positive, but uneven p orbitals, which aren't counted, often outweigh it.", "The remaining notes are on the crystal's structure and ground state.", "A non-collinear magnetic order, of which none was calculated, is likely to be lower.", "The ground state's band edges weren't searched for again with spin–orbit coupling, so its gap with that may be too wide."]}, "run_times": {"this_property": ["r²SCAN single point, 3 runs (36 atoms, spin-polarised): from 20 s (24 k-points) to 50 s (90 k-points) on 16 vCPUs (Intel Xeon), summing to 2.0 min.", "r²SCAN single point with electric field gradients (36 atoms, 90 k-points, spin-polarised): 35 s on 16 vCPUs (Intel Xeon).", "Together these used 41 vCPU-minutes."]}}